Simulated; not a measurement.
{"formula": "HgSn4Se8", "space_group": "R-3m", "property": "relaxed structure and formation energy", "method": {"name": "r²SCAN+rVV10", "program": "dft"}, "notes": ["A learned potential took the relaxation's first steps, and DFT finished it. No distortion of lower symmetry was looked for, except any that an order of spins or orbitals brings, so the crystal may be unstable against one.", "The values with spin–orbit coupling rest on a further run, with no atom moved. All the others leave it out.", "The hull is built from a list of measured and predicted phases of these elements, in the same method. Most of those were relaxed by a learned potential and then loosely by DFT, which in a few left the potential's cell as it was.", "The states at the Fermi level are averaged over about 0.1 eV.", "A label such as Sn1 counts that element's sites, in the structure's order.", "Our list of phases has no other structure of this formula, so none was compared."], "structure": {"cell": {"a": 7.79, "c": 19.807}, "sites": [["Hg", "3a", 0, 0, 0], ["Sn", "3b", 0, 0, 0.5], ["Sn", "9d", 0.5, 0, 0.5], ["Se", "6c", 0, 0, 0.246], ["Se", "18h", 0.167, 0.833, 0.0859]], "relaxed_in": "r²SCAN+rVV10", "before_relaxation": {"source": "a calculated one from the Alexandria database", "space_group": "R-3m", "cell": {"a": 7.891, "c": 20.742}, "sites": [["Hg", "3a", 0, 0, 0], ["Sn", "3b", 0, 0, 0.5], ["Sn", "9d", 0.5, 0, 0.5], ["Se", "6c", 0, 0, 0.2427], ["Se", "18h", 0.1651, 0.8349, 0.0887]]}}, "values": {"formation_energy_eV_per_atom": -0.391, "energy_above_hull_meV_per_atom": 28, "cohesive_energy_eV_per_atom": 3.18, "band_gap_eV": 0.0, "states_at_fermi_level_per_eV_per_atom": 0.24, "unenhanced_sommerfeld_coefficient_mJ_per_K2_per_mol_of_atoms": 0.57, "density_g_per_cm3": 6.26, "volume_Å3_per_atom": 26.69, "magnetic_order": "none", "formation_energy_with_spin_orbit_eV_per_atom": -0.387, "band_gap_with_spin_orbit_eV": 0.0, "states_at_fermi_level_with_spin_orbit_per_eV_per_atom": 0.24, "dimensions_of_bonding": 3, "is_polar": false, "nearest_neighbours_Å": {"Sn–Se": 2.74, "Hg–Se": 2.82}, "neighbours": {"Hg": "6 Se at 2.82 Å [HgSe₆ octahedron]", "Sn1": "6 Se at 2.76 Å [SnSe₆ octahedron]", "Sn2": "6 Se (2 at 2.74 and 4 at 2.76 Å) [SnSe₆ octahedron]", "Se1": "3 Sn at 2.74 Å", "Se2": "3 Sn at 2.76 Å and 1 Hg at 2.82 Å"}, "shortest_distances_of_other_pairs_Å": {"Sn–Sn": 3.89, "Hg–Sn": 3.99}, "lowest_mixture_of_other_formulas": [{"formula": "SnSe2", "space_group": "P-3m1", "share_of_atoms": 0.692, "formation_energy_eV_per_atom": -0.443, "structure_is_from": "the Materials Project"}, {"formula": "HgSe", "space_group": "P3_221", "share_of_atoms": 0.154, "formation_energy_eV_per_atom": -0.254, "structure_is_from": "the Materials Project"}, {"formula": "SnSe", "space_group": "Pnma", "share_of_atoms": 0.154, "formation_energy_eV_per_atom": -0.478, "structure_is_from": "the Materials Project"}], "energy_above_that_mixture_meV_per_atom": 28}, "notes_on_the_results": {"notes": ["Through its 6 Se, Hg shares edges with 6 Sn, and corners with 6 Sn. Through its 6 Se, Sn1 shares edges with 6 Sn, and corners with 6 Hg. Through its 6 Se, Sn2 shares edges with 2 Hg and 6 Sn.", "The formation energy is relative to solid Hg, grey Sn and trigonal Se.", "The HgSe in the mixture lies 24 meV per atom below its usual form, which is in space group F-43m (COD 9000047).", "The relaxed crystal is itself among the listed phases, one from Alexandria.", "No lower state came from starting with parallel spins."], "on_the_method": {"known_error": "On compounds with a large volume per atom in our tests, it missed measured formation enthalpies by 0.06 eV per atom and volumes by 1.7% on average. Its competing phases and elements may have used any of our builds. Put on one zero, their energies agreed within 0.13 meV per atom in nine of ten, but about one magnetic run in fifty ended in another state."}}, "run_times": {"relaxation_and_ground_state": ["The learned potential PET-MAD, first guess at the structure, which DFT may not use (13 atoms): 11 s on 4 vCPUs (Intel Xeon).", "r²SCAN+rVV10 single point, 2 runs (13 atoms): 15 s (98 k-points, light settings) and 18 s (3×3×3 k-mesh, spin-polarised) on 4 vCPUs (Intel Xeon).", "r²SCAN+rVV10 single point, 3 runs (13 atoms): from 4 s (98 k-points, spin-polarised, light settings) to 13 s (320 k-points) on 16 vCPUs, summing to 28 s.", "r²SCAN+rVV10 relaxation (13 atoms, 5×5×5 k-mesh, 7 steps): 15 s on 16 vCPUs (Intel Xeon).", "r²SCAN+rVV10 single point with band energies (13 atoms, 5×5×5 k-mesh, bands at 90 k-points): 17 s on 16 vCPUs (Intel Xeon).", "r²SCAN+rVV10 single point with density of states (13 atoms, 4×4×4 k-mesh, 8×8×8 k-mesh for the density of states): 10 s on 16 vCPUs (Intel Xeon).", "r²SCAN+rVV10+SOC single point with density of states (13 atoms, 4×4×4 k-mesh, 8×8×8 k-mesh for the density of states): 49 s on 16 vCPUs (Intel Xeon).", "Together these used 35 vCPU-minutes."]}}